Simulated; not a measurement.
{"formula": "Gd(NO3)(OH)2", "space_group": "P2_1", "property": "relaxed structure and ground state", "method": {"name": "PBEsol", "program": "dft", "in_general": "The crystal is relaxed with density functional theory in a plane-wave PAW code, using PBEsol, a GGA functional, with spin. DFT starts from a learned potential's guess (PET-MAD or PET-OMat) where that lies near the starting structure, and from the starting structure too where the guess goes far. A few collinear magnetic orders are tried wherever a moment survives, and the relaxation keeps the starting symmetry unless such an order lowers it. All this is at 0 K, for perfectly ordered crystals, without zero-point energy, spin–orbit coupling, a Hubbard U or long-range dispersion forces."}, "structure": {"cell": {"a": 6.31, "b": 3.698, "c": 7.672, "beta": 96.05}, "sites": [["Gd", "2a", 0.2388, 0, 0.4103], ["N", "2a", 0.2793, 0.3707, 0.0724], ["H", "2a", 0.0886, 0.9982, 0.76], ["H", "2a", 0.3353, 0.4777, 0.6951], ["O", "2a", 0.0175, 0.0067, 0.6403], ["O", "2a", 0.1544, 0.1089, 0.0849], ["O", "2a", 0.3117, 0.5031, 0.9318], ["O", "2a", 0.3738, 0.4931, 0.2163], ["O", "2a", 0.3774, 0.4933, 0.5758]], "relaxed_in": "PBEsol", "starting_structure": "a measured one from the Crystallography Open Database", "before_relaxation": {"space_group": "P2_1", "cell": {"a": 6.355, "b": 3.723, "c": 7.749, "beta": 96.92}, "sites": [["Gd", "2a", 0.2369, 0, 0.4086], ["N", "2a", 0.2769, 0.3697, 0.0728], ["H", "2a", 0.0838, 0.9987, 0.7533], ["H", "2a", 0.3261, 0.4976, 0.6797], ["O", "2a", 0.02, 0.0097, 0.6403], ["O", "2a", 0.1529, 0.1111, 0.0842], ["O", "2a", 0.3104, 0.5017, 0.9319], ["O", "2a", 0.371, 0.4787, 0.2138], ["O", "2a", 0.3785, 0.5037, 0.5749]]}}, "values": {"volume_Å3_per_atom": 9.89, "density_g_per_cm3": 4.73, "formation_energy_eV_per_atom": -1.601, "band_gap_eV": 3.5, "least_direct_gap_eV": 3.5, "magnetic_order": "antiferromagnetic", "net_spin_moment_μB_per_formula_unit": 0.0, "largest_atomic_spin_moment_μB": 6.83}, "measured": ["Measured at an unlisted temperature: a = 6.355 Å, b = 3.723 Å, c = 7.749 Å and β = 96.92° (Song et al., Chemistry of Materials, 2017; COD 4002700). The relaxed volume is 2.2% smaller. In the measured cell, the relaxed fractional coordinates put every atom but H within 0.06 Å of its measured place, and every H within 0.15 Å. A measured place of H is often rough, above all where it was found with X-rays, which hardly see H and put it too near the atom that it is bonded to."], "notes_on_the_results": {"notes": ["Relaxed Gd(NO₃)(OH)₂: space group P2_1, 18 atoms in the primitive cell, 9.89 Å³ per atom, 4.73 g/cm³", "Neighbours: Gd has 9 O at 2.34 to 2.59 Å. N has 3 O (1 at 1.22, 1 at 1.26 and 1 at 1.28 Å). H1 has 1 O at 0.98 Å, and faces 1 O at 2.52 Å (O–H···O 159°). H2 has 1 O at 0.98 Å, and faces 1 O at 1.84 Å (O–H···O 167°). O1 and O5 have 1 H at 0.98 Å and 3 Gd at 2.34 to 2.48 Å. O2 has 1 N at 1.26 Å and 1 Gd at 2.53 Å. O3 has 1 N at 1.22 Å. O4 has 1 N at 1.28 Å and 2 Gd at 2.56 and 2.59 Å. The shortest Gd–Gd distance is 3.70 Å.", "The strongest bonds, judged by their lengths, form layers, and the shortest contact between those is H–O at 1.84 Å. Between atoms other than H it is O–O at 2.81 Å.", "DFT ends in this structure both from the starting structure and from a learned potential's guess.", "Formation energy: −1.601 eV per atom, from hcp Gd (space group P6_3/mmc, antiferromagnetic in PBEsol, unlike the real metal), N₂ molecules, H₂ molecules and O₂ molecules.", "Magnetism: antiferromagnetic, with no net moment. Spins are opposed in all of the Gd–Gd pairs at 3.70 Å and in half at 3.90 Å. The spins form alternating (012) layers, 2.7 Å apart. The moments within atomic spheres, whose radii are about 0.4 of each atom's shortest bond and so grow with it, are Gd ±6.83 μB.", "This is the lowest state found from ten collinear starts. On the structure relaxed from parallel spins, rougher runs with fewer k-points give the states these energies in meV per Gd, by the share of Gd–Gd pairs that are opposed: this order (all at 3.70 Å, half at 3.91 Å, none at 6.31 Å and half at 6.94 Å), −1.7; all at 3.70 Å, half at 3.91 Å, all at 6.31 Å and half at 6.94 Å, −1.7; none at 3.70 Å, all at 3.91 Å, none at 6.31 Å and all at 6.94 Å, −1.2; none at 3.70 Å, all at 3.91 Å, none at 6.31 Å and none at 6.94 Å, −1.2; parallel, 0. With each relaxed and with the full k-points, this state lies 1.7 meV per Gd below parallel spins. The list leaves out further states, from −0.8 up.", "Band gap (PBEsol): 3.50 eV, direct. That is in the zone of the magnetic cell, which is twice as large as the crystal's primitive cell and folds its bands."]}, "run_times": {"this_calculation": ["PBEsol single point, 14 runs (spin-polarised): from 8 s (18 atoms, 36 k-points, light settings) to 16 s (18 atoms, 54 k-points) on 4 vCPUs (AMD EPYC), summing to 2.6 min.", "PBEsol single point (36 atoms, 24 k-points, spin-polarised, light settings): 6 s on 16 vCPUs (AMD EPYC).", "PBEsol relaxation, 5 runs (spin-polarised): from 7 s (18 atoms, 36 k-points, 6 steps) to 55 s (36 atoms, 120 k-points, 3 steps) on 16 vCPUs, summing to 2.0 min.", "PBEsol single point with band energies, 3 runs (36 atoms, 120 k-points, spin-polarised): from 40 s (bands at 69 k-points) to 81 s (bands at 111 k-points) on 16 vCPUs, summing to 2.7 min.", "Together these used 87 vCPU-minutes."]}}